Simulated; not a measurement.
{"film": "amorphous InGaZnO₄", "defect": "an oxygen vacancy", "method": "Plane-wave PAW DFT in VASP 6.6.1, with the potentials In_d, Ga_d_GW, Zn, O and H, at 450 eV, in a periodic amorphous cell of about 72 metal atoms, made self-consistent at the one k-point (¼, ¼, ¼). Each run begins with a rough one in PBEsol, which in a charged cell gives a BRMIX warning, as it starts from neutral atoms. Every run is a single point at a structure that r²SCAN relaxed in our DFT code, in a cell that a learned potential had quenched. A defect's structure is a minimum from a search about one site. It needn't be the lowest there, nor its charge the stable one. The cell has one defect for about 100 O, and a uniform background cancels any charge. Its O are matched to the perfect film's by the least movement, which also names any vacant site, and a distance from the defect is from the nearest of that site and its H. The O K edge is the absorption of X-rays by one O's 1s electron, in the dipole approximation, as the mean of three polarisations. The cell is made self-consistent, without spin, with a whole 1s electron or half of one taken from that O and from the cell, in the meta-GGA r²SCAN or LAK. With that density held, the empty levels are found at four special k-points. A line's energy is its level, plus the cost in total energy of the whole hole in the same functional, plus one constant for each method, which puts crystalline ZnO's highest peak at 537.6 eV, the median of seven published spectra, which span 1.1 eV. Lines are Gaussians, 1 eV wide at half height, and there are no vibrations or excitations of a second electron. Everything is for 528 to 548 eV. The edge is where the cross-section first reaches 0.25 Mb, the mean energy is weighted by it, and a peak is a maximum that stands out by 3% of the highest. An initial-state shift is the depth of r²SCAN's 1s level with no hole, less the mean in the perfect cell. For that, the levels of the half of the atoms that lie furthest from the defect are aligned with the perfect cell's. The O is the hydroxyl's, or at a vacancy the one within 4 Å whose level the vacancy changes most, up or down. It's compared with the O at the same site of the perfect film. A film's spectrum would be the mean over all its O. The initial-state shifts aren't corrected for the charged defect's periodic images or background. In, Ga and Zn count as bonded to O within 2.65, 2.35 and 2.5 Å, and to H within 2.45, 2.2 and 2.25, and H to O within 1.3.", "film's_making": "The film is modelled by 8 cubic, periodic and stoichiometric cells of 168 atoms, with no surface and no hydrogen of their own. A learned potential cooled each from a melt, at 10 K/ps from 1,900 to 700 K, at no pressure. r²SCAN relaxed the cells to zero pressure, though a cube keeps a shear stress of about 1 GPa, and aged them: it put a vacancy (neutral, and +2) or a proton at each O, or a hydride beside each metal atom, relaxed, undid that and relaxed again, and kept any form that was over 0.04 eV lower with no O–O or metal–metal bond. A wider search can still find lower ones. A sputtered or ALD film isn't made so, and its structure may differ.", "known_errors": "At three sites in r²SCAN with a whole hole, a 3×3×3 mesh in place of the four k-points changed the cross-section by 1% on average, and moved the edge and peaks by at most 0.1 eV, though a faint peak can come or go. No larger cell was tried, and no second code has repeated a spectrum.", "lab_check": "Six measured peaks of crystalline β-Ga₂O₃, In₂O₃ and Mg(OH)₂ were compared with our nearest ones. On the scale that we had fixed beforehand, from the highest peaks of ZnO and MgO, r²SCAN's with a whole hole were 1.0 eV off on average, or 30% of the peaks' spacing, which misses our bar of 15%. That matched different peaks of MgO, so after seeing the spectra we set the scale here on ZnO alone. On it the miss is 0.5 eV (15%) with a whole hole in either functional, which is no fresh test. Half a hole does as well on the oxides, but gives no separate first peak in the hydroxide. The heights weren't checked, and we found no measured spectrum of a film like these or of a defect.", "series": "O K edges: oxygen vacancies in amorphous InGaZnO₄", "cell": {"name": "cell 3, site 119", "atoms_with_no_defect": "In24 Ga24 Zn24 O96", "side_Å": 12.92, "film's_density_g/cm³": 5.84}, "charge": "+2", "metals_about_the_vacant_site_in_the_perfect_film": "In2Zn2", "atoms_within_4_Å_of_the_defect_or_described_below,_by_their_numbers_in_this_cell,_xyz_in_Å": "the vacant site: 0.00 0.00 0.00; O 131: 0.95 -1.54 0.70; Zn 71: 0.71 1.46 -1.19; O 149: -0.85 2.01 0.25; In 14: -0.77 -1.98 -0.57; In 11: 0.43 -0.35 2.42; O 161: -2.40 -0.54 -0.68; Zn 56: -2.33 0.83 0.78; O 139: 2.42 0.12 -1.15; O 155: -0.50 0.81 -2.58; O 119: -1.69 -0.40 2.27; O 163: 1.68 1.26 2.25; Ga 28: 0.35 2.65 1.64; Zn 60: 2.60 -1.75 -0.39; Zn 66: 2.82 1.37 0.46; O 115: 1.60 2.80 0.14; O 117: -0.04 -2.09 -2.50; Ga 26: -2.28 0.34 -2.36; O 74: -1.23 -3.06 1.21; O 111: -0.86 2.02 3.06", "about_this_form": ["The film doesn't go back once this defect is undone, so its changes include a lasting rearrangement."], "O": "atom 131", "is": "the most changed O within 4 Å", "neighbours_(and_how_many_O_each_metal_has)": "Zn at 1.99 Å (4 O), In at 2.15 Å (4 O), In at 2.18 Å (5 O), In at 2.34 Å (6 O)", "from_the_defect_Å": 1.94, "in_the_perfect_film": "Zn at 1.89 Å (4 O), In at 2.14 Å (6 O), Zn at 2.20 Å (5 O), In at 2.21 Å (6 O)", "moved_from_there_Å": 1.37, "initial-state_shift_in_r²SCAN_eV": 0.63, "of_which_the_change_from_the_perfect_film_eV": 1.14, "absorption_in_the_perfect_film": {"cross-section_in_Mb_at_every_0.5_eV_from_528_eV": {"r²SCAN, whole hole": "0.00 0.00 0.00 0.00 0.01 0.03 0.09 0.19 0.34 0.54 0.71 0.83 0.88 0.79 0.76 0.76 0.82 0.86 0.78 0.71 0.76 0.75 0.62 0.55 0.57 0.61 0.61 0.57 0.49 0.42 0.37 0.35 0.34 0.31 0.27 0.25 0.26 0.26 0.28 0.31 0.32", "r²SCAN, half a hole": "0.00 0.00 0.00 0.01 0.04 0.08 0.15 0.25 0.37 0.51 0.64 0.80 0.86 0.84 0.84 0.82 0.89 0.94 0.90 0.91 0.96 0.90 0.78 0.73 0.75 0.76 0.77 0.72 0.63 0.54 0.49 0.48 0.43 0.36 0.32 0.31 0.30 0.31 0.33 0.34 0.35", "LAK, whole hole": "0.00 0.00 0.00 0.00 0.01 0.04 0.10 0.20 0.35 0.56 0.71 0.81 0.86 0.79 0.74 0.73 0.78 0.82 0.74 0.68 0.73 0.72 0.61 0.54 0.55 0.58 0.59 0.56 0.48 0.41 0.36 0.35 0.34 0.31 0.26 0.24 0.25 0.26 0.29 0.31 0.31"}, "peaks_in_eV_(and_Mb)": {"r²SCAN, whole hole": "533.9 (0.88), 536.4 (0.86), 538.2 (0.77), 540.8 (0.61)", "r²SCAN, half a hole": "533.9 (0.86), 536.4 (0.94), 538.0 (0.96), 540.9 (0.77)", "LAK, whole hole": "533.9 (0.86), 536.4 (0.82), 538.2 (0.74), 540.8 (0.59)"}, "edge_eV": {"r²SCAN, whole hole": 531.73, "r²SCAN, half a hole": 531.52, "LAK, whole hole": 531.69}, "mean_energy_eV": {"r²SCAN, whole hole": 538.35, "r²SCAN, half a hole": 538.58, "LAK, whole hole": 538.33}}, "absorption_with_the_defect": {"cross-section_in_Mb_at_every_0.5_eV_from_528_eV": {"r²SCAN, whole hole": "0.00 0.00 0.00 0.00 0.00 0.02 0.08 0.20 0.54 1.01 1.14 0.96 0.76 0.73 0.69 0.61 0.59 0.56 0.58 0.65 0.71 0.69 0.65 0.61 0.54 0.50 0.49 0.46 0.42 0.41 0.41 0.38 0.34 0.33 0.36 0.36 0.33 0.31 0.29 0.29 0.29", "r²SCAN, half a hole": "0.00 0.00 0.00 0.00 0.01 0.05 0.13 0.29 0.60 0.96 1.11 1.05 0.97 0.92 0.80 0.71 0.62 0.61 0.69 0.79 0.86 0.90 0.86 0.75 0.69 0.67 0.62 0.53 0.50 0.51 0.49 0.42 0.40 0.42 0.43 0.41 0.38 0.35 0.33 0.32 0.33", "LAK, whole hole": "0.00 0.00 0.00 0.00 0.01 0.03 0.09 0.22 0.60 1.05 1.13 0.92 0.73 0.70 0.68 0.60 0.57 0.53 0.55 0.60 0.66 0.65 0.62 0.58 0.52 0.49 0.48 0.45 0.42 0.42 0.41 0.38 0.34 0.34 0.36 0.35 0.32 0.29 0.28 0.27 0.29"}, "peaks_in_eV_(and_Mb)": {"r²SCAN, whole hole": "532.9 (1.15), 538.1 (0.71), 545.2 (0.36)", "r²SCAN, half a hole": "533.0 (1.11), 538.6 (0.91)", "LAK, whole hole": "532.8 (1.15), 538.1 (0.66)"}, "edge_eV": {"r²SCAN, whole hole": 531.61, "r²SCAN, half a hole": 531.4, "LAK, whole hole": 531.56}, "mean_energy_eV": {"r²SCAN, whole hole": 538.2, "r²SCAN, half a hole": 538.3, "LAK, whole hole": 538.15}}, "change_from_the_perfect_film_eV": {"edge": {"r²SCAN, whole hole": -0.12, "r²SCAN, half a hole": -0.12, "LAK, whole hole": -0.13}, "mean energy": {"r²SCAN, whole hole": -0.15, "r²SCAN, half a hole": -0.27, "LAK, whole hole": -0.17}}, "run_times": ["r²SCAN ground state, with core levels and field gradients, in VASP, 2 runs (167 to 168 atoms): 440 to 930 s each on 16 vCPUs (AMD EPYC).", "r²SCAN single point with a core hole, and its absorption at that density, in VASP, 2 runs (167 to 168 atoms): 2,465 to 2,878 s each on 16 vCPUs (AMD EPYC, Intel Xeon).", "r²SCAN single point with half a core hole, and its absorption at that density, in VASP, 2 runs (167 to 168 atoms): 1,635 to 2,302 s each on 16 vCPUs (Intel Xeon).", "LAK single point with a core hole, and its absorption at that density, in VASP, 2 runs (167 to 168 atoms): 2,805 to 3,079 s each on 16 vCPUs (AMD EPYC, Intel Xeon).", "LAK ground state, with core levels and field gradients, in VASP, 2 runs (167 to 168 atoms): 636 to 816 s each on 16 vCPUs (AMD EPYC, Intel Xeon)."]}